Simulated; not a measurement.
{"formula": "KLuW2O8", "space_group": "C2/c", "property": "the electronic and static permittivities, Born charges and optical vibrations at Γ", "method": {"name": "the dielectric response, starting from the crystal as relaxed in r²SCAN+D3", "program": "our DFT code", "run_in": "r²SCAN+D3", "as_run": ["Our DFT code calculated the response to a field and the vibrations at Γ by perturbation theory in r²SCAN+D3, for the relaxed crystal. The k-mesh may be coarse for the vibrations. It wasn't refined further, since a small error in their forces would change the static permittivity by under 4%."], "by_quantity": ["birefringence: r²SCAN+D3, of the electrons alone, at long wavelengths; in size", "refractive index: r²SCAN+D3, of the electrons alone, at long wavelengths"], "in_general": "Perturbation theory gives the electronic permittivity and, except in most magnets, the Born charges. Where it can't take the ground state's functional, another stands in. Harmonic vibrations give the ions' part. Against measurements, r²SCAN's electronic permittivity was typically 5% off (HSE06's 2%), at worst 31% high or 66% low, and the top frequency 3%. Across 120 crystals, r²SCAN's static permittivity was typically 4% off below 20, and 21% above. Our DFT code gives the electrons' response and force constants. A repeat uses VASP. Our own scripts take slopes where runs give only forces or Berry phases, impose symmetry and sum rules, find the modes, and apply Gonze and Lee's formulas."}, "caution": "Some of these results are doubtful; see the notes after them.", "values": {"electronic_permittivity": 4.17, "static_permittivity": 12.8, "refractive_index": 2.042, "birefringence": 0.085, "lowest_optical_vibration_at_Γ_in_cm⁻¹": 65, "highest_vibration_at_Γ_without_the_longitudinal_shift_in_cm⁻¹": 944, "highest_vibration_at_Γ_with_the_longitudinal_shift_in_cm⁻¹": 949}, "structure": {"cell": {"a": 10.569, "b": 10.206, "c": 7.459, "beta": 130.73}, "sites": [["K", "4e", 0, 0.2008, 0.25], ["Lu", "4e", 0, 0.7726, 0.25], ["W", "8f", 0.1982, 0.4997, 0.2356], ["O", "8f", 0.0227, 0.3901, 0.9683], ["O", "8f", 0.1237, 0.0836, 0.6875], ["O", "8f", 0.1923, 0.4233, 0.4456], ["O", "8f", 0.2218, 0.1588, 0.1217]], "relaxed_in": "r²SCAN+D3", "starting_structure": "a measured one from the Crystallography Open Database"}, "notes_on_the_results": {"notes": ["Our DFT code calculated the response to a field and the vibrations at Γ by perturbation theory in r²SCAN+D3, for the relaxed crystal. The k-mesh may be coarse for the vibrations. It wasn't refined further, since a small error in their forces would change the static permittivity by under 4%.", "Electronic permittivity ε∞, with the ions held: 3.99 along b, and from 4.18 to 4.34 in the plane of a and c, with a mean of 4.17. Well below the gap and above the vibrations, the mean gives a refractive index of 2.042, and the birefringence is 0.085.", "Born charges in e, as means over directions, with their range over an element's sites: K +1.25, Lu +4.63, W +5.83, O −2.40 to −2.07.", "Static permittivity, with the ions free and the cell held: 11.3 along b, and from 11.9 to 15.3 in the plane of a and c, with a mean of 12.8. Of the 8.67 that the ions add to the mean, 1.48 comes from the vibration at 264 cm⁻¹ (kinetic energy 86% O and 12% W) and 0.99 from that at 160 cm⁻¹ (50% K, 23% W, 15% Lu and 13% O). The lowest vibration that adds 0.1 or more is at 101 cm⁻¹ (50% W, 36% Lu and 12% O), and adds 0.16. The polar vibrations' mean frequency, weighted by what each adds and taken over inverse squares, is 189 cm⁻¹.", "Optical vibrations at Γ, without the longitudinal shift, run from 65 to 944 cm⁻¹, and number 69. The lowest one's kinetic energy is 56% Lu and 36% W, and the highest one's 97% O. With the field that a long polar wave brings, the highest frequency in any direction is 949 cm⁻¹."]}, "run_times": {"this_calculation": ["Our DFT code, r²SCAN+D3 DFPT Γ-point phonons, permittivity and Born charges with their ground state (24 atoms, 3×3×3 k-mesh, further k-points of its own for the field's response): 32 s on 16 vCPUs (AMD EPYC)."]}}